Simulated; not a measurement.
{"formula": "Ag2AuF6", "space_group": "C2/c", "property": "magnetic moments under pressure", "method": {"name": "r²SCAN, from cells of slightly less and more volume with the shape and atoms relaxed, at 0 K", "program": "dft", "known_error": "In our tests of r²SCAN on three strongly magnetic metals, the net moment's fall with pressure was within 12% of the measured one in two of them, but three times too small in YFe₂, and in 29 crystals whose d ln m/d ln V was 1 or more, another meta-GGA found no magnetic order in half, and typically differed by a factor of two in the rest."}, "notes": ["The values leave out spin–orbit coupling.", "The remaining notes are on the crystal's structure and ground state.", "Without a U, r²SCAN can turn an insulating oxide or halide with moments into a metal.", "r²SCAN can give a metal moments that are too large, or that the real one lacks, and can choose the wrong order."], "caution": "Some of these results are doubtful; see the notes after them.", "structure": {"cell": {"a": 9.197, "b": 14.345, "c": 4.325, "beta": 85.42}, "sites": [["Ag", "8f", 0.1447, 0.0963, 0.4823], ["Au", "4e", 0, 0.3527, 0.25], ["F", "8f", 0.1131, 0.2601, 0.4467], ["F", "8f", 0.1186, 0.4425, 0.4507], ["F", "8f", 0.1167, 0.0854, 0.9877]], "relaxed_in": "r²SCAN", "starting_structure": "a calculated one from the Alexandria database"}, "values": {"log_moment_slope_with_log_volume": 0.03, "hydrostatic_bulk_modulus_GPa": null}, "ground_state": {"method": "r²SCAN", "program": "dft", "energy_above_hull_meV_per_atom": 70, "magnetic_order": "antiferromagnetic", "kind_of_order_is_decided_in_this_method": false}, "notes_on_the_results": {"notes": ["With 2% less and more volume (steps of 0.02 in ln V), and the shape and atoms relaxed, in the same magnetic order, the pressure changes by +0.53 and −0.44 GPa, which is a bulk modulus of 24.2 GPa. Each 1% of volume changes a by 0.40%, b by 0.44% and c by 0.08%, and the angles too. Since layers, chains and molecules are too easily squeezed without dispersion forces, that modulus can't be trusted, and nor can a slope per GPa, so neither counts as a result.", "The integral of the spin density's size, which is 0.11 μB per atom, changes by −0.08% when squeezed and by +0.06% when stretched, so d ln m/d ln V is 0.03.", "Its elastic constants didn't settle whether the structure is mechanically stable, and these results are for it with its symmetry kept.", "The remaining notes are on the crystal's structure and ground state.", "The magnetic order is undecided, since the lowest states are too close to rank with confidence."]}, "run_times": {"this_property": ["r²SCAN relaxation in a fixed cell, 9 runs (18 atoms, 360 k-points, spin-polarised): from 86 s (4 steps) to 3.2 min (5 steps) on 16 vCPUs, summing to 21 min."]}}